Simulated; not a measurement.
{"formula": "C20H40Ag2N2O6S8", "space_group": "P-1", "property": "spin–orbit splittings at the band edges", "method": {"name": "r²SCAN with spin–orbit coupling", "program": "dft", "known_error": "In our tests on 11 semiconductors with no atom heavier than tellurium, r²SCAN's split-off energies were typically 5% under the measured ones (in Carrier and Wei, arXiv:cond-mat/0403409), while its gaps are usually too narrow, and its spin splittings have had only one test against measurement (Sakano et al., arXiv:1205.3005)."}, "notes": ["The bands, and so the gap, were made self-consistent with spin–orbit coupling, with no atom moved.", "The crystal has an inversion, which with time reversal keeps every level twofold, so no band's spins are split.", "Coordinates of k are in the reciprocal axes of the conventional cell.", "The remaining notes are on the crystal's structure and ground state.", "r²SCAN+rVV10 puts Cu's and Ag's filled d levels too high, so such a compound's gap is typically 0.6 to 1.1 eV too narrow, and can close."], "values": {"r²SCAN_gap_without_the_coupling_eV": 3.28, "r²SCAN_gap_with_the_coupling_eV": 3.27, "valence_top_at": "zone-boundary point k = (0, 0, 0.5)", "conduction_bottom_at": "near k = (0, 0.33, −0.33)", "valence_spin_splitting_meV": 0, "valence_spin_splitting_coefficient_α_eV_Å": 0, "conduction_spin_splitting_meV": 0, "conduction_spin_splitting_coefficient_α_eV_Å": 0}, "structure": {"cell": {"a": 8.906, "b": 9.429, "c": 11.041, "alpha": 109.22, "beta": 95.22, "gamma": 117.49}, "sites": [["Ag", "2i", 0.1647, 0.2959, 0.2906], ["C", "2i", 0.0555, 0.4761, 0.6672], ["C", "2i", 0.1333, 0.3812, 0.7108], ["C", "2i", 0.1538, 0.254, 0.5967], ["C", "2i", 0.164, 0.5678, 0.1656], ["C", "2i", 0.2485, 0.4967, 0.0688], ["C", "2i", 0.2848, 0.2048, 0.0038], ["C", "2i", 0.2866, 0.0406, 0.3741], ["C", "2i", 0.3819, 0.1159, 0.0295], ["C", "2i", 0.4096, 0.1177, 0.1681], ["C", "2i", 0.41, 0.2262, 0.4823], ["O", "2i", 0.1502, 0.9575, 0.6917], ["O", "2i", 0.2937, 0.8386, 0.5989], ["O", "2i", 0.4366, 0.1148, 0.7395], ["N", "2i", 0.2934, 0.9696, 0.6765], ["H", "2i", 0.0296, 0.16, 0.5166], ["H", "2i", 0.0458, 0.3023, 0.7566], ["H", "2i", 0.068, 0.6164, 0.4142], ["H", "2i", 0.1466, 0.5716, 0.6341], ["H", "2i", 0.1099, 0.6303, 0.1236], ["H", "2i", 0.1448, 0.1274, -0.0035], ["H", "2i", 0.1484, 0.3846, 0.9776], ["H", "2i", 0.1694, 0.9698, 0.4026], ["H", "2i", 0.1988, 0.1836, 0.6358], ["H", "2i", 0.2607, 0.476, 0.7876], ["H", "2i", 0.2613, 0.6668, 0.2625], ["H", "2i", 0.2943, 0.2168, 0.9095], ["H", "2i", 0.3081, 0.98, 0.9526], ["H", "2i", 0.3361, 0.6009, 0.0418], ["H", "2i", 0.3581, 0.9711, 0.361], ["H", "2i", 0.4519, 0.2182, 0.5749], ["H", "2i", 0.4689, 0.0409, 0.1746], ["H", "2i", 0.4963, 0.2527, 0.2447], ["H", "2i", 0.5129, 0.1792, 0.0147], ["H", "2i", 0.4719, 0.704, 0.5454], ["S", "2i", 0.0138, 0.6072, 0.8068], ["S", "2i", 0.2023, 0.0225, 0.2099], ["S", "2i", 0.3194, 0.3672, 0.523], ["S", "2i", 0.3795, 0.4248, 0.1376]], "relaxed_in": "r²SCAN+rVV10", "starting_structure": "a measured one from the Crystallography Open Database"}, "ground_state": {"method": "r²SCAN+rVV10", "program": "dft", "energy_above_hull_meV_per_atom": 229, "magnetic_order": "none"}, "notes_on_the_results": {"notes": ["Without the coupling, neither edge is a threefold level that lies clear of the other bands, so no split-off energy is given."]}, "run_times": {"this_property": ["r²SCAN single point, 2 runs (78 atoms): 10 s (18 k-points) and 30 s (60 k-points) on 16 vCPUs (Intel Xeon).", "r²SCAN single point with band energies, 3 runs (78 atoms, 18 k-points): from 25 s (bands at 15 k-points) to 58 s (bands at 69 k-points) on 16 vCPUs (Intel Xeon), summing to 2.1 min.", "r²SCAN+SOC single point with band energies (78 atoms, 18 k-points, with a search for the band edges over many further k-points): 24 s on 16 vCPUs (AMD EPYC).", "Together these used 51 vCPU-minutes."]}}